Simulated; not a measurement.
{"formula": "FeSe2", "space_group": "Pnnm", "property": "relaxed structure and ground state", "method": {"name": "PBE+D3", "program": "dft", "in_general": "The crystal is relaxed with density functional theory in a plane-wave PAW code, using PBE+D3, with spin. That is PBE, a GGA functional, with the D3(BJ) correction for dispersion forces. DFT starts from a learned potential's guess (PET-MAD or PET-OMat) where that lies near the starting structure, and from the starting structure too where the guess goes far. A few collinear magnetic orders are tried wherever a moment survives, and the relaxation keeps the starting symmetry unless such an order lowers it. All this is at 0 K, for perfectly ordered crystals, without zero-point energy, spin–orbit coupling or a Hubbard U."}, "values": {"volume_Å3_per_atom": 16.09, "density_g_per_cm3": 7.35, "formation_energy_eV_per_atom": -0.448, "band_gap_eV": 0.38, "least_direct_gap_eV": 0.91, "magnetic_order": "none"}, "structure": {"cell": {"a": 4.745, "b": 5.718, "c": 3.559}, "sites": [["Fe", "2a", 0, 0, 0], ["Se", "4g", 0.2174, 0.3672, 0]], "relaxed_in": "PBE+D3", "starting_structure": "a measured one from the Crystallography Open Database", "before_relaxation": {"space_group": "Pnnm", "cell": {"a": 4.788, "b": 5.778, "c": 3.582}, "sites": [["Fe", "2a", 0, 0, 0], ["Se", "4g", 0.2148, 0.3692, 0]]}}, "measured": ["Measured at 198 K: a = 4.788 Å, b = 5.778 Å and c = 3.582 Å (Lavina et al., Crystals, 2018; COD 9017436). The relaxed volume is 2.6% smaller. In the measured cell, the relaxed fractional coordinates put every atom within 0.02 Å of its measured place."], "notes_on_the_results": {"notes": ["Relaxed FeSe₂: space group Pnnm, 6 atoms in the primitive cell, 16.09 Å³ per atom, 7.35 g/cm³", "Neighbours: Fe has 6 Se (2 at 2.34 and 4 at 2.35 Å) [FeSe₆ octahedron, angles 82 to 98°]. Se has 3 Fe (1 at 2.34 and 2 at 2.35 Å) and 1 Se at 2.56 Å. The shortest Fe–Fe distance is 3.56 Å.", "Formation energy: −0.448 eV per atom, from ferromagnetic bcc Fe (space group Im-3m) and trigonal Se (space group P3_121).", "Magnetism: no moments. No lower state came from starting with parallel or opposed spins.", "Band gap (PBE+D3): 0.38 eV, indirect, from a point near k = (0.36, 0, 0) to the zone-boundary point k = (0, 0.5, 0.5). The least direct gap is 0.91 eV, at a point near k = (0, 0.44, 0.37). Here k is in the reciprocal axes of the conventional cell."]}, "run_times": {"this_calculation": ["PBE+D3 single point, 13 runs: from 3 s (6 atoms, 120 k-points, light settings) to 2.4 min (12 atoms, 189 k-points, spin-polarised, light settings) on 4 vCPUs, summing to 9.9 min.", "PBE+D3 relaxation (6 atoms, 200 k-points, 5 steps): 21 s on 4 vCPUs (AMD EPYC).", "PBE+D3 single point with band energies, 4 runs (6 atoms, 240 k-points): from 5 s (bands at 65 k-points) to 20 s (bands at 222 k-points) on 4 vCPUs, summing to 40 s.", "s-dftd3, D3 dispersion energies at several volumes (6 atoms): 1 s on 4 vCPUs (AMD EPYC).", "Together these used 44 vCPU-minutes."]}}